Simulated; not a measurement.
{"formula": "Ag2HgSnSe3S", "space_group": "Cm", "property": "Mössbauer parameters", "of": {"nucleus": "119Sn"}, "method": {"name": "r²SCAN+rVV10", "program": "dft", "known_error": "In our tests its isomer shifts missed 27 measured ones by 0.12 mm/s on average, and its splittings were typically a quarter off, and too large for tin(II)."}, "notes": ["The parameters are for atoms at rest. The splitting has the sign of eQVzz, for the excited nucleus's tabulated quadrupole moment Q of −132 mb (Stone, IAEA, INDC(NDS)-0833, 2021).", "The isomer shift is against CaSnO₃ or SnO₂, from the density at the nucleus by a straight line that is fitted to measured shifts. How well it ranks similar crystals hasn't been tested.", "Spin–orbit coupling is left out, which can move the gradients at and beside Hg and Sn. In our tests it moved some heavy elements' by next to nothing, and Bi's in Bi₂Se₃ by over half.", "Where the asymmetry is near 1, the signs and Vzz's axis say little.", "The remaining notes are on the crystal's structure and ground state.", "The ground state's two gaps alone don't show whether spin–orbit coupling has inverted the bands.", "r²SCAN+rVV10 puts Cu's and Ag's filled d levels too high, so such a compound's gap is typically 0.6 to 1.1 eV too narrow, and can close."], "structure": {"cell": {"a": 8.327, "b": 8.425, "c": 7.347, "beta": 124.24}, "sites": [["Ag", "4b", 0, 0.2289, 0], ["Hg", "2a", 0.5323, 0, 0.483], ["Sn", "2a", 1.0214, 0, 0.4844], ["Se", "2a", 0.6492, 0, 0.2161], ["Se", "4b", 0.1242, 0.242, 0.7357], ["S", "2a", 0.1463, 0, 0.2558]], "relaxed_in": "r²SCAN+rVV10", "starting_structure": "a calculated one from the Open Quantum Materials Database"}, "values": {"sites": {"Sn": {"isomer_shift_mm_per_s": 1.65, "quadrupole_splitting_mm_per_s": -0.16, "Vzz_1e21_V_per_m2": 1.68, "asymmetry": 0.88, "Vzz_axis": "towards a neighbouring Se"}}}, "ground_state": {"method": "r²SCAN+rVV10", "program": "dft", "energy_above_hull_meV_per_atom": 24, "magnetic_order": "none"}, "notes_on_the_results": {"notes": ["By Löwdin's projections, Sn's valence shell holds 1.27 s and 2.00 p electrons, of which the p orbital along the axis of Vzz holds 0.67 electrons, and the two across it 0.67 each on average. These counts move charge from anions to cations, so they compare only between sites with like neighbours, and to about 0.03 electron. So small an imbalance says little about the gradient. In a few test crystals an s electron was worth about +3.6 mm/s of shift, and a p electron −0.4."]}, "run_times": {"this_property": ["r²SCAN+rVV10 single point with electric field gradients (8 atoms, 180 k-points): 30 s on 4 vCPUs (AMD EPYC).", "r²SCAN+rVV10 single point (8 atoms, 180 k-points): 50 s on 4 vCPUs (Intel Xeon).", "Together these used 5.3 vCPU-minutes."]}}